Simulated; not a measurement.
{"formula": "MoCr2PtN", "space_group": "P4/mmm", "property": "Bader charges", "method": {"name": "r²SCAN, with Bader's analysis of the density", "program": "our DFT code", "known_error": "In our tests on over 100 crystals, our DFT code's and VASP's mean charges of an element differed by 0.01 e in the median, and by about 0.3 e at most, in perchlorates, where our DFT code's match a calculation with all the electrons."}, "notes": ["A Bader charge is not an oxidation state: in a salt it's usually smaller, and in an alloy it also counts how the atoms share the space.", "Our own script averages the atoms' charges, and gives any maximum of the density on a bond between two like atoms of a non-metal or metalloid to those atoms.", "Electrons between the atoms, as in an electride, count as an atom's unless the density has a maximum there.", "The values leave out spin–orbit coupling.", "The remaining notes are on the crystal's structure and ground state.", "r²SCAN can give a metal moments that are too large, or that the real one lacks, and can choose the wrong order."], "structure": {"cell": {"a": 3.943, "c": 4.062}, "sites": [["Mo", "1a", 0, 0, 0], ["Cr", "2e", 0, 0.5, 0.5], ["Pt", "1c", 0.5, 0.5, 0], ["N", "1b", 0, 0, 0.5]], "relaxed_in": "r²SCAN", "starting_structure": "a calculated one from the Alexandria database"}, "values": {"mean_charges_e": {"Mo": 1.09, "Cr": 1.06, "Pt": -1.53, "N": -1.69}, "mean_basin_volumes_Å3": {"Mo": 13.0, "Cr": 9.8, "Pt": 21.8, "N": 8.7}}, "ground_state": {"method": "r²SCAN", "program": "our DFT code", "energy_above_hull_meV_per_atom": 117, "magnetic_order": "antiferromagnetic"}, "run_times": {"this_property": ["Our DFT code, r²SCAN single point with Bader charges (5 atoms, 1,296 k-points, spin-polarised): 67 s on 4 vCPUs (Intel Xeon)."]}}